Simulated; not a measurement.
{"formula": "PuPd", "space_group": "Pnma", "property": "surface energy and work function", "of": {"face": "(0 0 1)", "termination": "PuPd, with PuPd at 1.19 Å beneath it as cut"}, "method": {"name": "r²SCAN on a slab", "program": "dft", "known_error": "In our r²SCAN tests on four faces of Fe and Ni, work functions were 0.25 to 1.0 eV too low, and Fe's mean surface energy matched measurement; other magnets' are untested."}, "notes": ["The slab was started in the crystal's magnetic order, and no other was tried at the face.", "Its f electrons can settle in other orbitals than the crystal's, which isn't checked directly. In our tests that moved a metal's surface energy by about 0.1 J/m², and made an oxide's far too high.", "The surface stress is rough: in our test on one face of a metal, it went from 0.8 to 1.9 N/m with the mesh and the thickness.", "The moments are sizes, for each element's outermost atoms, however deep those lie. Each is within a sphere whose radius is about 0.4 of its atom's shortest bond, so a change in that bond at the face changes the value by that alone.", "The cut breaks 18.4 Pu–Pd (3.02 to 3.13 Å) and 6.1 Pd–Pd (2.89 Å) bonds per nm², for the two new faces together.", "The slab is bare and stoichiometric. A learned potential (PET-OMat) chose its cut and starting positions, from which r²SCAN relaxed it. A reconstruction may have been missed, and no other thickness was tried.", "The values leave out spin–orbit coupling.", "The remaining notes are on the crystal's structure and ground state.", "A real form can lie above another if it is made at high pressure or temperature. DFT can also misrank two forms, as r²SCAN puts rutile above anatase, and hcp Co above bcc.", "A partly filled 5f shell has several states in r²SCAN, and a calculation can end in one that is up to 0.1 eV per atom above the lowest, with another gap and another ranking of the magnetic orders. In our tests, r²SCAN's volumes for metals with moments on plutonium ran from 6% too small to 10% too large.", "The ground state's moments on plutonium are the spins alone, without the orbital moments that spin–orbit coupling brings. The real moments on plutonium, and their order, may be quite different, and in many such metals they vanish.", "DFT can miss strong correlation in the 5f bands of plutonium, so the real states at the Fermi level may be quite different.", "r²SCAN can give a metal moments that are too large, or that the real one lacks, and can choose the wrong order."], "caution": "The crystal's structure or ground state is in some doubt; see the notes after the results.", "structure": {"cell": {"a": 7.253, "b": 4.487, "c": 5.749}, "sites": [["Pu", "4c", 0.1797, 0.25, 0.1447], ["Pd", "4c", 0.044, 0.25, 0.6486]], "relaxed_in": "r²SCAN", "starting_structure": "a measured one from the Crystallography Open Database", "slab": {"atoms": 16, "thickness_A": 11.5, "surface_cell": {"a": 4.49, "b": 7.25, "gamma": 90.0}}}, "values": {"surface_energy_J_per_m2": 1.04, "work_function_eV": 2.97, "tensile_surface_stress_averaged_over_directions_N_per_m": 0.7, "outer_atoms_move_out_from_slab_middle_A": {"Pd": -0.26, "Pu": -0.06}, "moment_within_spheres_of_topmost_atoms_μB": {"Pu": 5.14}, "their_moment_within_spheres_in_the_crystal_μB": {"Pu": 5.02}}, "ground_state": {"method": "r²SCAN", "program": "dft", "energy_above_hull_meV_per_atom": 12, "magnetic_order": "ferromagnetic", "kind_of_order_is_decided_in_this_method": false}, "notes_on_the_results": {"notes": ["The remaining notes are on the crystal's structure and ground state.", "The crystal lies 12 meV per atom above another structure of this formula, one built by analogy with a form of SmPd, in space group Cmcm.", "The magnetic order is undecided, since the lowest states are too close to rank with confidence."]}, "run_times": {"this_property": ["The learned potential PET-OMat, first guess at the structure, which DFT may not use (8 atoms): 11 s on 4 vCPUs (AMD EPYC).", "The learned potential PET-OMat, screening and relaxations of candidate slabs, 3 runs (at most 96 atoms): from 48 s (1 face) to 2.7 min (13 faces) on 16 vCPUs (AMD EPYC), summing to 4.3 min.", "r²SCAN relaxation in a fixed cell, with its SCF unconverged, 4 runs (spin-polarised, cell with vacuum): from 5.0 min (16 atoms, 45 k-points) to 21 min (32 atoms, 28 k-points) on 16 vCPUs (AMD EPYC), summing to 41 min.", "r²SCAN relaxation in a fixed cell, unfinished (32 atoms, 28 k-points, spin-polarised, cell with vacuum): 5.0 h on 32 vCPUs (AMD EPYC).", "r²SCAN relaxation in a fixed cell, 2 runs (16 atoms, spin-polarised, cell with vacuum): 65 min (45 k-points, 5 steps) and 1.9 h (63 k-points, 4 steps) on 16 vCPUs (AMD EPYC).", "r²SCAN relaxation in a fixed cell (16 atoms, 63 k-points, spin-polarised, cell with vacuum, 5 steps): 23 min on 32 vCPUs (AMD EPYC).", "r²SCAN single point, 5 runs (spin-polarised): from 8.7 min to 45 min (both of those: 16 atoms, 130 k-points, cell with vacuum) on 32 vCPUs, summing to 94 min.", "r²SCAN single point, with its SCF unconverged, 4 runs (spin-polarised): from 5.4 min (8 atoms, 1,170 k-points) to 9.8 min (16 atoms, 104 k-points, cell with vacuum) on 16 vCPUs (AMD EPYC), summing to 31 min.", "Together these used 290 vCPU-hours.", "These runs were for 4 cuts of its faces together."]}}